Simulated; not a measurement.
{"series": "Capture at the (-1/-2) level of Y_Zr in Hf₀.₅Zr₀.₅O₂ in hafnia's polar orthorhombic form, with Hf and Zr in alternate (001) planes, alone and with a neighbouring defect", "what_changes": "the neighbour", "about": "These values are gathered from the members' own records, and the series may have further members that aren't given here. A pair of members is compared in the methods that have both. The methods disagree on it if two put it in opposite orders, each by more than any stated margin, and it's otherwise too close to tell if one is within that margin. Signs are counted likewise. A percentage is null where the mean size is within the margin. Agreement between methods doesn't show that they're right.", "quantities": [{"quantity": "the level above the valence band, in eV", "methods_and_checks": ["DFT, in supercells of 120 to 224 sites, with the screened hybrid HSE06, r²SCAN with 1/ε∞ of exact exchange (DD-r²SCAN), the middle-range hybrid HISS and plain r²SCAN. Each has its own band edges and its own curves, along the line between the two charges' minima. A small v is a vacancy. HSE06's levels passed their lab check, missing 55 measured ones, mostly in Si, Ge and GaN, by 0.13 eV on average (10% of the gap), while HISS's and r²SCAN's failed it. HSE06's differences within a host missed by 0.14 eV, nearly their own mean size, its only three in oxides were about 0.4 eV too shallow, and no gate oxide or silicon nitride was checked."], "members": [{"member": "Y_Zr–v_O", "note": "It lies on site 1 of O's 4 kinds (1 Hf and 2 Zr at a mean 2.11 Å in the crystal). -2 is never the stable charge. Its own record has further notes.", "HSE06": 5.32, "DD-r²SCAN": 5.72, "HISS": 6.06, "r²SCAN": 4.46}, {"member": "F_O–Y_Zr", "note": "It lies on site 1 of O's 4 kinds (1 Hf and 2 Zr at a mean 2.11 Å in the crystal). -1 is never the stable charge. Its own record has further notes. It's outside the gap in r²SCAN.", "HSE06": 5.41, "DD-r²SCAN": 5.86, "HISS": 6.25, "r²SCAN": 4.57}, {"member": "Mg_Hf–Y_Zr", "note": "-2 is never the stable charge. Its own record has further notes. Its -1 is a form that was reached from a neighbouring charge, 0.29 eV (5% of the gap) under the search's, and other members may have such a form uncounted.", "HSE06": 1.66, "HISS": 2.12, "r²SCAN": 0.62}, {"member": "Al_Hf–Y_Zr", "note": "-1 is never the stable charge.", "HSE06": 1.26, "DD-r²SCAN": 1.69, "r²SCAN": 0.58}, {"member": "Al_Zr–Y_Zr", "note": "-1 is never the stable charge. Its own record has further notes.", "HSE06": 1.28, "DD-r²SCAN": 1.71, "HISS": 1.85, "r²SCAN": 0.61}, {"member": "Sc_Hf–Y_Zr", "note": "-1 is never the stable charge. Its own record has further notes.", "HSE06": 0.99, "DD-r²SCAN": 1.4, "HISS": 1.54, "r²SCAN": 0.34}, {"member": "Ti_Hf–Y_Zr", "note": "Its own record has further notes.", "HSE06": 3.91, "DD-r²SCAN": 4.19, "HISS": 4.11, "r²SCAN": 3.46}, {"member": "Ga_Hf–Y_Zr", "note": "-1 is never the stable charge. Its own record has further notes.", "HSE06": 1.11, "DD-r²SCAN": 1.54, "r²SCAN": 0.45}, {"member": "Sr_Hf–Y_Zr", "note": "-2 is never the stable charge. Its own record has further notes.", "HSE06": 1.61, "HISS": 2.18}, {"member": "Y_Hf–Y_Zr", "note": "-1 is never the stable charge. Its own record has further notes.", "HSE06": 0.75, "DD-r²SCAN": 1.14, "HISS": 1.24, "r²SCAN": 0.16}, {"member": "Y_Zr–Y_Zr", "note": "-1 is never the stable charge. Its own record has further notes.", "HSE06": 0.78, "DD-r²SCAN": 1.16, "HISS": 1.27}, {"member": "La_Hf–Y_Zr", "note": "-1 is never the stable charge. Its own record has further notes.", "HSE06": 0.88, "DD-r²SCAN": 1.24, "HISS": 1.27, "r²SCAN": 0.29}]}, {"quantity": "the mean of the two charges' relaxation energies, in eV", "methods_and_checks": ["DFT, in supercells of 120 to 224 sites, with the screened hybrid HSE06, r²SCAN with 1/ε∞ of exact exchange (DD-r²SCAN), the middle-range hybrid HISS and plain r²SCAN. Each has its own band edges and its own curves, along the line between the two charges' minima. A small v is a vacancy. These missed their lab check: 20 in HSE06, mostly in GaN, were too large by 0.17 eV on average (53% of their mean), as an offset and not a factor, though changes within a host were good to 28%."], "members": [{"member": "Y_Zr–v_O", "note": "It lies on site 1 of O's 4 kinds (1 Hf and 2 Zr at a mean 2.11 Å in the crystal). -2 is never the stable charge. Its own record has further notes. HSE06's and r²SCAN's rest on an extended curve.", "HSE06": 0.82, "DD-r²SCAN": 0.86, "HISS": 0.9, "r²SCAN": 0.74}, {"member": "F_O–Y_Zr", "note": "It lies on site 1 of O's 4 kinds (1 Hf and 2 Zr at a mean 2.11 Å in the crystal). -1 is never the stable charge. Its own record has further notes. HSE06's, DD-r²SCAN's, HISS's and r²SCAN's rest on an extended curve.", "DD-r²SCAN": 0.98, "HISS": 1.17, "r²SCAN": 0.79}, {"member": "Mg_Hf–Y_Zr", "note": "-2 is never the stable charge. Its own record has further notes. Its -1 is a form that was reached from a neighbouring charge, 0.29 eV (5% of the gap) under the search's, and other members may have such a form uncounted. HSE06's, DD-r²SCAN's, HISS's and r²SCAN's rest on an extended curve. In r²SCAN the relaxation energy of Mg_Hf–Y_Zr(-1) is from a calculated point that the curves leave out, where the carrier has partly spread.", "HSE06": 3.58, "DD-r²SCAN": 3.7, "HISS": 4.3}, {"member": "Al_Hf–Y_Zr", "note": "-1 is never the stable charge. HSE06's and r²SCAN's rest on an extended curve.", "HSE06": 1.39, "DD-r²SCAN": 1.46, "r²SCAN": 1.14}, {"member": "Al_Zr–Y_Zr", "note": "-1 is never the stable charge. Its own record has further notes. r²SCAN's rests on an extended curve.", "HSE06": 1.41, "DD-r²SCAN": 1.46, "HISS": 1.58, "r²SCAN": 1.21}, {"member": "Sc_Hf–Y_Zr", "note": "-1 is never the stable charge. Its own record has further notes. HSE06's, DD-r²SCAN's and r²SCAN's rest on an extended curve.", "HSE06": 1.21, "DD-r²SCAN": 1.29, "HISS": 1.4, "r²SCAN": 0.9}, {"member": "Ti_Hf–Y_Zr", "note": "Its own record has further notes.", "HSE06": 1.12, "DD-r²SCAN": 1.16, "HISS": 1.24, "r²SCAN": 0.94}, {"member": "Ga_Hf–Y_Zr", "note": "-1 is never the stable charge. Its own record has further notes. HSE06's and r²SCAN's rest on an extended curve.", "HSE06": 1.3, "HISS": 1.51}, {"member": "Sr_Hf–Y_Zr", "note": "-2 is never the stable charge. Its own record has further notes. HSE06's and HISS's rest on an extended curve.", "HSE06": 3.38, "DD-r²SCAN": 3.4, "HISS": 4.03}, {"member": "Y_Hf–Y_Zr", "note": "-1 is never the stable charge. Its own record has further notes. HSE06's, DD-r²SCAN's and r²SCAN's rest on an extended curve.", "HSE06": 1.17}, {"member": "Y_Zr–Y_Zr", "note": "-1 is never the stable charge. Its own record has further notes. HSE06's, DD-r²SCAN's and r²SCAN's rest on an extended curve.", "HSE06": 1.15, "DD-r²SCAN": 1.23, "HISS": 1.35, "r²SCAN": 0.76}, {"member": "La_Hf–Y_Zr", "note": "-1 is never the stable charge. Its own record has further notes. HSE06's, DD-r²SCAN's and r²SCAN's rest on an extended curve.", "DD-r²SCAN": 1.3}]}, {"quantity": "the classical barrier to capturing an electron, in eV, where the level is in the gap and the curves give one under 2.5", "methods_and_checks": ["DFT, in supercells of 120 to 224 sites, with the screened hybrid HSE06, r²SCAN with 1/ε∞ of exact exchange (DD-r²SCAN), the middle-range hybrid HISS and plain r²SCAN. Each has its own band edges and its own curves, along the line between the two charges' minima. A small v is a vacancy. These missed their lab check: half of 16 in HSE06 were 0.12 to 2.3 eV where the measured activation energy is under 0.09, so a high one doesn't show that the real capture is slow."], "members": [{"member": "Y_Zr–v_O", "note": "It lies on site 1 of O's 4 kinds (1 Hf and 2 Zr at a mean 2.11 Å in the crystal). -2 is never the stable charge. Its own record has further notes. r²SCAN's rests on an extended curve.", "HSE06": 0.08, "DD-r²SCAN": 0.01, "HISS": 0.06}, {"member": "F_O–Y_Zr", "note": "It lies on site 1 of O's 4 kinds (1 Hf and 2 Zr at a mean 2.11 Å in the crystal). -1 is never the stable charge. Its own record has further notes.", "DD-r²SCAN": 0.06}, {"member": "Mg_Hf–Y_Zr", "note": "-2 is never the stable charge. Its own record has further notes. Its -1 is a form that was reached from a neighbouring charge, 0.29 eV (5% of the gap) under the search's, and other members may have such a form uncounted. HSE06's, DD-r²SCAN's, HISS's and r²SCAN's rest on an extended curve.", "HSE06": 0.03, "DD-r²SCAN": 0.0, "HISS": 0.05, "r²SCAN": 0.01}, {"member": "Al_Hf–Y_Zr", "note": "-1 is never the stable charge."}, {"member": "Al_Zr–Y_Zr", "note": "-1 is never the stable charge. Its own record has further notes."}, {"member": "Sc_Hf–Y_Zr", "note": "-1 is never the stable charge. Its own record has further notes."}, {"member": "Ti_Hf–Y_Zr", "note": "Its own record has further notes. HSE06's, DD-r²SCAN's and r²SCAN's rest on an extended curve.", "HSE06": 0.06, "r²SCAN": 0.0}, {"member": "Ga_Hf–Y_Zr", "note": "-1 is never the stable charge. Its own record has further notes."}, {"member": "Sr_Hf–Y_Zr", "note": "-2 is never the stable charge. Its own record has further notes. HSE06's, DD-r²SCAN's and HISS's rest on an extended curve.", "HSE06": 0.01, "DD-r²SCAN": 0.0, "HISS": 0.03}, {"member": "Y_Hf–Y_Zr", "note": "-1 is never the stable charge. Its own record has further notes."}, {"member": "Y_Zr–Y_Zr", "note": "-1 is never the stable charge. Its own record has further notes. r²SCAN's rests on an extended curve."}, {"member": "La_Hf–Y_Zr", "note": "-1 is never the stable charge. Its own record has further notes."}]}, {"quantity": "the classical barrier to capturing a hole, in eV, where the level is in the gap and the curves give one under 2.5", "methods_and_checks": ["DFT, in supercells of 120 to 224 sites, with the screened hybrid HSE06, r²SCAN with 1/ε∞ of exact exchange (DD-r²SCAN), the middle-range hybrid HISS and plain r²SCAN. Each has its own band edges and its own curves, along the line between the two charges' minima. A small v is a vacancy. These missed their lab check: half of 16 in HSE06 were 0.12 to 2.3 eV where the measured activation energy is under 0.09, so a high one doesn't show that the real capture is slow."], "members": [{"member": "Y_Zr–v_O", "note": "It lies on site 1 of O's 4 kinds (1 Hf and 2 Zr at a mean 2.11 Å in the crystal). -2 is never the stable charge. Its own record has further notes. HSE06's is over 2.5."}, {"member": "F_O–Y_Zr", "note": "It lies on site 1 of O's 4 kinds (1 Hf and 2 Zr at a mean 2.11 Å in the crystal). -1 is never the stable charge. Its own record has further notes. HSE06's is over 2.5."}, {"member": "Mg_Hf–Y_Zr", "note": "-2 is never the stable charge. Its own record has further notes. Its -1 is a form that was reached from a neighbouring charge, 0.29 eV (5% of the gap) under the search's, and other members may have such a form uncounted. r²SCAN's rests on an extended curve."}, {"member": "Al_Hf–Y_Zr", "note": "-1 is never the stable charge. HSE06's, DD-r²SCAN's and r²SCAN's rest on an extended curve.", "HSE06": 0.0, "DD-r²SCAN": 0.03, "r²SCAN": 0.05}, {"member": "Al_Zr–Y_Zr", "note": "-1 is never the stable charge. Its own record has further notes. DD-r²SCAN's, HISS's and r²SCAN's rest on an extended curve.", "HSE06": 0.0, "DD-r²SCAN": 0.03, "HISS": 0.02, "r²SCAN": 0.05}, {"member": "Sc_Hf–Y_Zr", "note": "-1 is never the stable charge. Its own record has further notes. HSE06's, DD-r²SCAN's, HISS's and r²SCAN's rest on an extended curve.", "HSE06": 0.0, "DD-r²SCAN": 0.01, "HISS": 0.01, "r²SCAN": 0.06}, {"member": "Ti_Hf–Y_Zr", "note": "Its own record has further notes. HSE06's is over 2.5."}, {"member": "Ga_Hf–Y_Zr", "note": "-1 is never the stable charge. Its own record has further notes. HSE06's, DD-r²SCAN's, HISS's and r²SCAN's rest on an extended curve.", "HSE06": 0.0, "DD-r²SCAN": 0.01, "HISS": 0.01, "r²SCAN": 0.06}, {"member": "Sr_Hf–Y_Zr", "note": "-2 is never the stable charge. Its own record has further notes."}, {"member": "Y_Hf–Y_Zr", "note": "-1 is never the stable charge. Its own record has further notes. HSE06's, DD-r²SCAN's, HISS's and r²SCAN's rest on an extended curve.", "HSE06": 0.02, "DD-r²SCAN": 0.0, "HISS": 0.0, "r²SCAN": 0.08}, {"member": "Y_Zr–Y_Zr", "note": "-1 is never the stable charge. Its own record has further notes. HSE06's, DD-r²SCAN's and r²SCAN's rest on an extended curve.", "HSE06": 0.01, "DD-r²SCAN": 0.0, "HISS": 0.0, "r²SCAN": 0.07}, {"member": "La_Hf–Y_Zr", "note": "-1 is never the stable charge. Its own record has further notes. HSE06's, DD-r²SCAN's and r²SCAN's rest on an extended curve.", "HSE06": 0.01, "DD-r²SCAN": 0.0, "HISS": 0.0, "r²SCAN": 0.07}]}]}